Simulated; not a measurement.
{"formula": "KBaAsS3", "space_group": "P2_1/c", "property": "electric field gradients and quadrupole couplings", "method": {"name": "r²SCAN+rVV10", "program": "dft", "known_error": "In our tests on 74 crystals, 83 quadrupole couplings of various elements lay typically 10% from the measured ones, and within 25% four times in five, though small ones can be far off."}, "notes": ["The gradients are for atoms at rest. Vzz is the tensor's principal value of largest size. A coupling is the size of eQVzz/h, for the isotope's tabulated quadrupole moment Q (Stone, IAEA, INDC(NDS)-0833, 2021). A site's number counts its element's sites in the structure's order.", "The remaining notes are on the crystal's structure and ground state.", "The gap in r²SCAN+rVV10 is typically 20 to 30% too narrow, by our tests."], "values": {"sites": {"K": {"Vzz_1e21_V_per_m2": 1.77, "asymmetry": 0.56, "isotope": "39K", "quadrupole_coupling_size_MHz": 2.58, "highest_NQR_line_MHz": 1.35}, "Ba": {"Vzz_1e21_V_per_m2": -3.65, "asymmetry": 0.61, "isotope": "137Ba", "quadrupole_coupling_size_MHz": 20.8, "highest_NQR_line_MHz": 11.0}, "As": {"Vzz_1e21_V_per_m2": -19.2, "asymmetry": 0.32, "Vzz_axis": "at 58° to its shortest bond (to S)", "isotope": "75As", "quadrupole_coupling_size_MHz": 144, "highest_NQR_line_MHz": 73.3}, "S1": {"Vzz_1e21_V_per_m2": 17.2, "asymmetry": 0.12, "isotope": "33S", "quadrupole_coupling_size_MHz": 28.8, "highest_NQR_line_MHz": 14.4}, "S2": {"Vzz_1e21_V_per_m2": 17.4, "asymmetry": 0.01, "isotope": "33S", "quadrupole_coupling_size_MHz": 29.1, "highest_NQR_line_MHz": 14.6}, "S3": {"Vzz_1e21_V_per_m2": 15.2, "asymmetry": 0.12, "isotope": "33S", "quadrupole_coupling_size_MHz": 25.5, "highest_NQR_line_MHz": 12.8}}}, "structure": {"cell": {"a": 8.872, "b": 8.87, "c": 8.946, "beta": 107.76}, "sites": [["K", "4e", 0.0957, 0.0963, 0.207], ["Ba", "4e", 0.4223, 0.7179, 0.4663], ["As", "4e", 0.2537, 0.0374, 0.6416], ["S", "4e", 0.1482, 0.694, 0.1031], ["S", "4e", 0.2245, 0.0959, 0.8748], ["S", "4e", 0.4768, 0.012, 0.2777]], "relaxed_in": "r²SCAN+rVV10", "starting_structure": "a guess, made by putting other elements into another crystal's structure, and relaxing or resizing it with learned potentials"}, "ground_state": {"method": "r²SCAN+rVV10", "program": "dft", "energy_above_hull_meV_per_atom": 0, "magnetic_order": "none"}, "notes_on_the_results": {"notes": ["By Löwdin's projections, As's p orbital along the axis of Vzz holds 1.17 electrons, and the two across it 0.84 each on average. These counts move charge from anions to cations, so they compare only between sites with like neighbours, and to about 0.03 electron. In our tests such counts followed large changes of a gradient, but not always those of about 10%."]}, "run_times": {"this_property": ["r²SCAN+rVV10 single point with electric field gradients (24 atoms, 72 k-points): 42 s on 16 vCPUs (Intel Xeon).", "r²SCAN+rVV10 single point (24 atoms, 72 k-points): 35 s on 16 vCPUs (Intel Xeon).", "Together these used 21 vCPU-minutes."]}}